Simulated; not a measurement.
{"formula": "W2Co21B6", "space_group": "Fm-3m", "property": "magnetic moments under pressure", "method": {"name": "r²SCAN, from cells of slightly less and more volume with the shape and atoms relaxed, at 0 K", "program": "dft", "known_error": "In our tests of r²SCAN on three strongly magnetic metals, the net moment's fall with pressure was within 12% of the measured one in two of them, but three times too small in YFe₂, and in 29 crystals whose d ln m/d ln V was 1 or more, another meta-GGA found no magnetic order in half, and typically differed by a factor of two in the rest."}, "notes": ["The values leave out spin–orbit coupling.", "The remaining notes are on the crystal's structure and ground state.", "r²SCAN puts the magnetic metals Cr, Fe and Co too low in energy beside many of their compounds, so one that has been made can seem unstable, most of all where that element is among its competing phases.", "r²SCAN can give a metal moments that are too large, or that the real one lacks, and can choose the wrong order."], "caution": "Some of these results are doubtful; see the notes after them.", "structure": {"cell": {"a": 10.405}, "sites": [["W", "8c", 0.25, 0.25, 0.25], ["Co", "4a", 0, 0, 0], ["Co", "32f", 0.3822, 0.3822, 0.3822], ["Co", "48h", 0, 0.1713, 0.1713], ["B", "24e", 0.275, 0, 0]], "relaxed_in": "r²SCAN", "starting_structure": "a measured one from the Crystallography Open Database"}, "values": {"log_moment_slope_with_log_volume": 1.6, "hydrostatic_bulk_modulus_GPa": 256}, "ground_state": {"method": "r²SCAN", "program": "dft", "energy_above_hull_meV_per_atom": 23, "magnetic_order": "ferromagnetic"}, "notes_on_the_results": {"notes": ["With 2% less and more volume (steps of 0.02 in ln V), and the shape and atoms relaxed, in the same magnetic order, the pressure changes by +5.29 and −4.96 GPa, which is a bulk modulus of 256 GPa.", "The integral of the spin density's size, which is 1.03 μB per atom, changes by −3.52% when squeezed and by +2.90% when stretched, so d ln m/d ln V is 1.60. The net moment changes by −0.847 and +0.650 μB per formula unit.", "Its elastic constants didn't settle whether the structure is mechanically stable, and these results are for it with its symmetry kept."]}, "run_times": {"this_property": ["r²SCAN relaxation in a fixed cell, 3 runs (29 atoms, 7×7×7 k-mesh, spin-polarised, 3 steps): 42 to 87 s each on 16 vCPUs (AMD EPYC), summing to 3.0 min."]}}